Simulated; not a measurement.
{"step": "SiH2Cl2* → SiHCl2* + H*", "covered_by": "Ni*, 18 in the cell, or 15.6 a nm²", "face": "NiSi₂(111)", "about": "Part of a network of reactions for the thermal atomic layer deposition of NiSi2 on itself. The slab was cut from the crystal at rev-vdW-DF2's lattice (a = 5.437 Å), and is 10.9 Å thick, with its lowest 50% of atoms held and Si outermost. In rev-vdW-DF2 it had the lowest surface energy of 18 endings of 9 low-index faces that aren't polar, each in its smallest cell, at chemical potentials midway between those of the film's equilibria with its two neighbouring solids. In rev-vdW-DF2's tests of this slab with Cl, CO and an adatom, a finer k-mesh than the energies' moved an energy of adsorption by up to 0.02 eV (2.5%), a wider cell (where the site was the same) by 0.009 eV (1.1%), and more held layers by 0.01 eV (1.2%), where the percentages are of those energies' mean size.", "method": "Plane-wave PAW DFT in our DFT code. rev-vdW-DF2 made the structures and vibrations, from starts that learned potentials proposed, and r²SCAN+rVV10, optB88-vdW and RPBE are single points on those structures. optB88-vdW is close kin to rev-vdW-DF2, so their agreement shows little. RPBE has no dispersion, so it binds large fragments too weakly, to the slab and to each other. A star marks what is adsorbed. Energies are electronic, with no zero-point energy unless they say so. PET-MAD ran with D3 dispersion. The slab is Ni36Si72, with its lowest 54 atoms held, in a cell of 1.15 nm² by 30 Å, with a dipole correction. Its k-mesh is 2×2 shifted for structures and 3×3 shifted for energies, which are extrapolated from a Gaussian smearing of 0.2 eV. Each energy had a search for lower electronic states. rev-vdW-DF2's also tested for a magnet, and the other methods have spin only where it found one. But r²SCAN+rVV10, which favours magnets, was tried with spin on this layer in any case. In a bond or a structure the slab's atoms are marked (s) and the layer's (l), and z is from the slab's highest atom under the layer alone. Atoms count as bonded within 1.22 times the sum of their covalent radii plus 0.1 Å, and hollows of different stacking aren't told apart. Wavenumbers are with the slab held still, so by the reduced mass the stretch of a bond to one of its atoms is too low, by up to about half where that atom is much the lighter. The layer is held still too, so the stretch of a heavy atom's bond to one of its light atoms can be several times too low. The layer serves as the surface. Its atoms stay near their places in the lowest arrangement found in which all touch the slab, and none of the slab's moves by over about 1.8 Å. Each energy is taken against that layer alone. Whatever the equation names is added to the whole layer. Whether such a layer would form, or last at a process's temperature, isn't tested here. Each reactant and product is at its lowest found, in a cell of its own with the whole layer.", "the_layer_alone_in_rev-vdW-DF2": {"copies_by_their_bonds": {"Ni to 3 Ni and 4 Si": 9, "Ni to 1 Ni and 3 Si": 9}, "contacts_of_bonding_length_between_copies": {"Ni–Ni": 27}, "it_rebuilds_the_face": "It moves atoms of the slab by up to about 1.4 Å."}, "search": "The learned potential PET-MAD began 18 scans and 40 guesses with the bonds half made, and refined the lowest. DFT tried 3 of its lowest paths, and a lower one may exist. Moves between sites are taken to be faster than the step.", "known_errors": ["Against 15 barriers of small molecules on Ru, Rh, Ir and NiAl, derived from measurements (three are those of functionals that match molecular beams, one of them RPBE), the mean absolute error was 0.41 eV (46% of the mean size) in rev-vdW-DF2, 0.50 (55%) in r²SCAN+rVV10, 0.35 (39%) in optB88-vdW and 0.16 (18%) in RPBE. On average rev-vdW-DF2 put the 7 from the gas 0.56 eV (77%) too low, the 5 splittings on the surface 0.29 eV (31%) too low and the 3 recombinations 0.28 eV (22%) too high. In rev-vdW-DF2, 29 differences between them of over 0.2 eV (0.87 on average) were 58% off, and 86% had the right sign. So rev-vdW-DF2 missed our pass mark (0.2 eV and 25%, with differences under 50% off and 85% right in sign). RPBE met it. Trends between faces are barely tested. No measured case had a halogen, a precursor or a large ligand, or was on Mo or a silicide.", "That check is of clean faces. Among spectators only two values were checked, water's binding among O on Ru and CO's barrier to burning among O on Rh (with 0.44 of a layer, against the measured 0.5), and the mean absolute error was 0.18 eV (20% of the mean size) in rev-vdW-DF2, 0.33 (37%) in r²SCAN+rVV10, 0.18 (21%) in optB88-vdW and 0.27 (30%) in RPBE. These are too few for a pass.", "A lower arrangement may exist. A fragment that is no step's reactant has seldom had such a start.", "Of 161 random states and tops on covered faces, a search twice as long from another seed found one lower by over 0.1 eV for 29 (18%), by 1.12 eV at most, and only a higher one for 25. It found one for 1 of the 2 that had none.", "In 14 random cases with no spin in the narrower cells, VASP's r²SCAN+rVV10 gave the saddles' heights over their two ends within 0.008 eV of this program's on average (1.0% of their mean size), and 0.04 eV at worst."], "outcome": "The top is a saddle that was converged on DFT's forces, with a negative curvature along its mode. DFT relaxations from its two sides gave the structures before and after it. Those could stop at 0.05 eV/Å, so either may be a shelf and no true minimum.", "top_above_the_reactants_eV": {"covered": {"rev-vdW-DF2": 0.08, "r²SCAN+rVV10": 0.1, "optB88-vdW": 0.07, "RPBE": 0.08, "range": "0.03 eV, of values near zero (0.03 eV without RPBE)"}, "clean": {"rev-vdW-DF2": 0.5, "r²SCAN+rVV10": 0.56, "optB88-vdW": 0.54, "RPBE": 0.59}}, "top_above_the_free_molecule_eV": {"covered": {"rev-vdW-DF2": -1.76, "r²SCAN+rVV10": -2.11, "optB88-vdW": -1.58, "RPBE": -0.76, "range": "1.35 eV, 87% of their mean size (0.53 eV without RPBE)", "signs": "agree"}, "clean": {"rev-vdW-DF2": 0.14, "r²SCAN+rVV10": 0.19, "optB88-vdW": 0.1, "RPBE": 0.78}}, "top_above_the_products_eV": {"covered": {"rev-vdW-DF2": -0.03, "r²SCAN+rVV10": 0.18, "optB88-vdW": -0.16, "RPBE": -0.11, "range": "0.34 eV, 283% of their mean size (0.34 eV without RPBE)"}, "clean": {"rev-vdW-DF2": 1.26, "r²SCAN+rVV10": 1.51, "optB88-vdW": 1.29, "RPBE": 1.22}}, "reaction_energy_eV": {"covered": {"rev-vdW-DF2": 0.1, "r²SCAN+rVV10": -0.08, "optB88-vdW": 0.23, "RPBE": 0.19, "range": "0.31 eV, 207% of their mean size (0.31 eV without RPBE)", "signs": "differ"}, "clean": {"rev-vdW-DF2": -0.76, "r²SCAN+rVV10": -0.96, "optB88-vdW": -0.75, "RPBE": -0.63}}, "rise_of_the_top_from_the_clean_face_eV": {"rev-vdW-DF2": -1.9, "r²SCAN+rVV10": -2.3, "optB88-vdW": -1.68, "RPBE": -1.54, "range": "0.76 eV, 41% of their mean size (0.62 eV without RPBE)", "signs": "agree"}, "rates": {"about": "By transition-state theory, at kT/h over the highest in free energy of the top and the two sides, with no tunnelling, diffusion or count of equivalent paths. Where two fragments meet, a constant is per site, and is to be multiplied by both coverages. The adsorbate's atoms vibrate harmonically on a rigid slab, with imaginary modes and those under 50 cm⁻¹ raised to that, which understates the entropy of what is loosely bound. They leave out the layer's own vibrations and the entropy of its arrangements.", "°C": [200, 300, 400], "forward": {"rev-vdW-DF2_zero_point_change_to_the_top_eV": -0.04, "rev-vdW-DF2_prefactor_over_the_top_at_300_°C_per_s": "8.4e+12", "log10_rate_constant_per_s": {"rev-vdW-DF2": [12.0, 12.3, 12.5], "r²SCAN+rVV10": [12.3, 12.4, 12.5], "optB88-vdW": [10.7, 11.1, 11.5], "RPBE": [11.1, 11.5, 11.8], "range": [1.6, 1.3, 1.0], "range_without_RPBE": [1.6, 1.3, 1.0]}}, "backward": {"rev-vdW-DF2_zero_point_change_to_the_top_eV": -0.02, "rev-vdW-DF2_prefactor_over_the_top_at_300_°C_per_s": "9.6e+12", "log10_rate_constant_per_s": {"rev-vdW-DF2": [13.0, 13.1, 13.1], "r²SCAN+rVV10": [11.3, 11.6, 11.9], "optB88-vdW": [13.0, 13.1, 13.1], "RPBE": [13.0, 13.1, 13.1], "range": [1.7, 1.5, 1.2], "range_without_RPBE": [1.7, 1.5, 1.2]}}, "from_the_gas": {"about": "Of an ideal gas that is trapped at every collision, and then either leaves or takes this step, on 15 sites a nm².", "collisions_per_site_and_s_at_10_Pa": [8000.0, 7300.0, 6700.0], "log10_chance_per_collision": {"rev-vdW-DF2": [0.0, 0.0, 0.0], "r²SCAN+rVV10": [0.0, 0.0, 0.0], "optB88-vdW": [0.0, 0.0, 0.0], "RPBE": [0.0, 0.0, 0.0], "range": [0.0, 0.0, 0.0], "range_without_RPBE": [0.0, 0.0, 0.0]}}}, "in_rev-vdW-DF2": {"apart": {"SiH2Cl2*": "Si to 2 Ni and 1 Si; H to 1 Ni (×2); Cl to 1 Ni", "SiHCl2*": "Cl to 1 Ni (×2); Si to 4 Ni; H to 1 Ni", "H*": "H to 1 Ni and 1 Si"}, "along_the_path": {"before": {"eV_against_the_top_on_the_structures_mesh": -0.07, "parting_Si2–H3_Å": 1.77, "bonded": "Si to 2 Ni and 1 Si; H to 1 Ni (×2); Cl to 1 Ni"}, "top": {"eV_against_the_top_on_the_structures_mesh": 0.0, "parting_Si2–H3_Å": 2.45, "bonded": "Si to 2 Ni and 1 Si; H to 1 Ni (×2); Cl to 1 Ni"}, "after": {"eV_against_the_top_on_the_structures_mesh": 0.0, "parting_Si2–H3_Å": 2.59, "bonded": "Si to 2 Ni and 1 Si; H to 1 Ni (×2); Cl to 1 Ni"}}, "at_the_top": {"bonds_to_the_slab_Å": {"Si2–Ni(l)": [2.25, 2.33], "Si2–Si(s)": [2.78], "H3–Ni(l)": [1.51], "H4–Ni(l)": [1.56], "Cl5–Ni(l)": [2.32]}, "own_bonds_Å": {"Cl1–Si2": 2.08, "Si2–H4": 1.71, "Si2–Cl5": 2.2}, "bader_charge_e": -0.22, "bader_charges_e": {"Cl1": -0.73, "Si2": 1.78, "H3": -0.18, "H4": -0.44, "Cl5": -0.66}, "work_function_eV": {"the_layer_alone": 4.96, "with_it": 5.22}, "wavenumbers_cm-1": "174i 62 79 96 126 170 204 276 362 439 503 512 1046 1666 1809", "structure_Å": "Cl1 0.00 0.00 3.80; Si2 1.07 0.42 2.06; H3 0.09 2.65 1.85; H4 1.94 -1.05 2.15; Cl5 2.85 1.51 2.76; Si(s) 1.84 0.82 -0.58; Ni(l) 1.77 -1.28 0.62; Ni(l) -0.01 1.77 0.63; Ni(l) 3.64 1.89 0.62"}}, "notes": ["SiH2Cl2* is bound differently on the clean face (no bond to the slab), so the two faces' values are of unlike states.", "Where a top lies below the reactants or the products, the barrier is only the rise to the higher of those."], "doubts": ["Some of these results are doubtful; see the notes after them."], "notes_on_the_results": {"doubts": ["In rev-vdW-DF2 1 of 4 starts of SiH2Cl2* didn't stay as they were. The lowest of those became SiHCl2* + H*, 0.26 eV above the given state, which may be short-lived.", "On PET-MAD 25 of 112 starts of SiH2Cl2* broke up, so it may split as it lands. Its state is only the lowest that stayed whole."]}, "run_times": ["a search for a fragment's layers with the learned potential PET-MAD (135 atoms): 3,081 s on 16 vCPUs (AMD EPYC).", "anneals by molecular dynamics, and relaxations with a learned potential, and not DFT (126 atoms): 50 s on one shared H100.", "relaxations with a learned potential, and not DFT (126 atoms): 1 s on one shared H100.", "rev-vdW-DF2 relaxation of a slab in our DFT code, 3 runs (126 atoms): 111 to 209 s each on 16 vCPUs (AMD EPYC).", "rev-vdW-DF2 single point on a slab in our DFT code, with a search for lower electronic states, 4 runs (126 to 131 atoms): 41 to 895 s each on 16 vCPUs (AMD EPYC, Intel Xeon).", "a search for a fragment's poses with the learned potential PET-MAD (131 atoms): 1,690 s on 16 vCPUs (Intel Xeon).", "a search for a step's saddles with the learned potential PET-MAD (131 atoms): 899 s on 16 vCPUs (AMD EPYC).", "rev-vdW-DF2 search for a saddle and its ends in our DFT code, with the learned potential PET-MAD choosing the steps (131 atoms): 993 s on 16 vCPUs (AMD EPYC).", "r²SCAN+rVV10 single point on a slab in our DFT code, with a search for lower electronic states, 2 runs (126 to 131 atoms): 452 to 524 s each on 16 vCPUs (Intel Xeon).", "optB88-vdW single point on a slab in our DFT code, with a search for lower electronic states, 2 runs (126 to 131 atoms): 78 to 110 s each on 16 vCPUs (AMD EPYC, Intel Xeon).", "RPBE single point on a slab in our DFT code, with a search for lower electronic states, 2 runs (126 to 131 atoms): 60 to 84 s each on 16 vCPUs (AMD EPYC, Intel Xeon).", "r²SCAN+rVV10 single point on a slab in our DFT code, with a search for lower electronic states, 2 runs (126 to 131 atoms): 729 to 1,837 s each on 32 vCPUs (Intel Xeon).", "rev-vdW-DF2 force constants of an adsorbate by finite differences in our DFT code (131 atoms): 671 s on 16 vCPUs (AMD EPYC)."]}